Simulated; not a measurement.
{"formula": "Cs2LiVS4", "space_group": "Fddd", "property": "band gap", "method": {"name": "HSE06, without phonons or spin–orbit coupling, but for the values that name the coupling", "program": "dft", "known_error": "We have no test on such crystals, and in our tests on other compounds of early transition metals HSE06 was usually wider than the measured gap, mostly an edge of absorption, by 0.4 to 1.0 eV."}, "structure": {"origin_choice": 2, "cell": {"a": 5.831, "b": 13.601, "c": 24.207}, "sites": [["Cs", "16g", 0.125, 0.125, 0.4475], ["Li", "8a", 0.125, 0.125, 0.125], ["V", "8b", 0.125, 0.125, 0.625], ["S", "32h", 0.0921, 0.2847, 0.9257]], "relaxed_in": "r²SCAN+rVV10", "starting_structure": "a measured one from the Crystallography Open Database"}, "values": {"band_gap_eV": 2.62, "gap_type": "direct", "valence_top_at": "Γ", "conduction_bottom_at": "Γ", "least_direct_gap_eV": 2.62, "band_gap_with_spin_orbit_eV": 2.62}, "ground_state": {"method": "r²SCAN+rVV10", "program": "dft", "energy_above_hull_meV_per_atom": 0, "band_gap_eV": 1.83, "magnetic_order": "none"}, "notes_on_the_results": {"notes": ["Spin–orbit coupling doesn't change the gap in r²SCAN on this structure, and so is taken not to change HSE06's."]}, "run_times": {"this_property": ["HSE06 single point with band energies (16 atoms, 24 k-points, bands at 1 k-point): 24 s on 16 vCPUs (AMD EPYC).", "r²SCAN single point, 2 runs (16 atoms): 14 s (20 k-points) and 22 s (80 k-points) on 4 vCPUs (AMD EPYC).", "r²SCAN single point with band energies (16 atoms, 20 k-points, bands at 63 k-points): 10 s on 16 vCPUs (AMD EPYC).", "r²SCAN single point with band energies (16 atoms, 20 k-points, bands at 5 k-points): 14 s on 4 vCPUs (AMD EPYC).", "r²SCAN+SOC single point with band energies (16 atoms, 20 k-points, with a search for the band edges over many further k-points): 23 s on 16 vCPUs (AMD EPYC).", "Together these used 19 vCPU-minutes.", "Of these, the runs added for a study of the band edges with spin–orbit coupling (methods run: r²SCAN, r²SCAN+SOC) used 12 vCPU-minutes.", "A calculation may also rest on runs that weren't added for it."]}}